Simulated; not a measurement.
{"formula": "Rb3AlO3", "space_group": "C2/m", "property": "dielectric response", "method": {"name": "r²SCAN perturbation theory, at 0 K", "program": "dft", "known_error": "In our tests against measurements, in r²SCAN, electronic permittivities of main-group and closed-shell compounds were typically 4% too high (65 crystals), and static ones under 20 were 4% off (85, mostly measured at room temperature)."}, "notes": ["The indices and the reflectance, at normal incidence, hold well below the gap and above the vibrations, and the polarisability is by Clausius and Mossotti's relation. A single permittivity is a mean over directions, and the single index and the reflectance follow from the mean electronic permittivity. The principal indices are listed lowest first, and the birefringence is their spread.", "Tensors have x along a and y in the plane of a and b, and a Born tensor is that of the atom at its site's listed position, with a row for each direction of the field. An element's sites are numbered in the structure's order.", "The listed frequencies are harmonic, at Γ and transverse, with each degenerate set given once. Stability away from Γ wasn't calculated.", "The remaining notes are on the crystal's structure and ground state.", "The gap in r²SCAN is typically 20 to 30% too narrow, by our tests."], "caution": "The crystal's structure or ground state is in some doubt; see the notes after the results.", "values": {"static_permittivity": 8.71, "electronic_permittivity": 2.77, "ionic_permittivity": 5.94, "refractive_index": 1.66, "principal_refractive_indices": [1.652, 1.662, 1.677], "birefringence": 0.025, "reflectance_below_the_gap": 0.062, "electronic_polarisability_Å3_per_formula_unit": 12.0, "static_permittivity_tensor": [[7.94, 0, -0.41], [0, 9.9, 0], [-0.41, 0, 8.28]], "electronic_permittivity_tensor": [[2.77, 0, 0.04], [0, 2.76, 0], [0.04, 0, 2.78]], "born_charges_e": [{"site": "Rb1", "mean": 1.2, "tensor": [[1.15, 0, -0.03], [0, 1.22, 0], [-0.04, 0, 1.23]]}, {"site": "Rb2", "mean": 1.17, "tensor": [[1.21, 0, -0.01], [0, 1.19, 0], [0.01, 0, 1.1]]}, {"site": "Rb3", "mean": 1.19, "tensor": [[1.33, 0, -0.05], [0, 1.03, 0], [-0.05, 0, 1.2]]}, {"site": "Al", "mean": 2.14, "tensor": [[2.04, 0, 0.51], [0, 2.19, 0], [0.54, 0, 2.2]]}, {"site": "O1", "mean": -1.87, "tensor": [[-2.09, 0, 0.04], [0, -1.45, 0], [-0.01, 0, -2.08]]}, {"site": "O2", "mean": -1.91, "tensor": [[-1.82, -0.13, -0.23], [-0.15, -2.09, -0.13], [-0.22, -0.13, -1.82]]}], "infrared_active_frequencies_cm-1": [49, 77, 81, 92, 97, 119, 122, 146, 164, 207, 230, 327, 349, 424, 605, 619, 674, 727], "permittivity_that_each_adds": [0.32, 0.17, 0.81, 0.64, 0.28, 0.46, 0.06, 1.19, 0.99, 0.26, 0.04, 0.06, 0.16, 0.03, 0.08, 0.12, 0.15, 0.14], "other_optical_frequencies_cm-1": [45, 63, 74, 74, 87, 91, 100, 114, 128, 144, 157, 183, 258, 309, 318, 390, 473, 511, 645, 718, 743], "highest_polar_longitudinal_frequency_cm-1": 784}, "structure": {"cell": {"a": 7.27, "b": 11.414, "c": 6.773, "beta": 104.38}, "sites": [["Rb", "4g", 0, 0.1974, 0], ["Rb", "4h", 0, 0.268, 0.5], ["Rb", "4i", 0.3701, 0, 0.1528], ["Al", "4i", 0.1566, 0, 0.6457], ["O", "4i", 0.0979, 0, 0.3662], ["O", "8j", 0.226, 0.3735, 0.2387]], "relaxed_in": "r²SCAN", "starting_structure": "a calculated one from the Materials Project"}, "ground_state": {"method": "r²SCAN", "program": "dft", "energy_above_hull_meV_per_atom": 0, "magnetic_order": "none"}, "notes_on_the_results": {"notes": ["Of the 5.94 that the ions add to the mean permittivity, 1.19 comes from the vibration at 146 cm⁻¹ (kinetic energy 46% O, 31% Rb and 22% Al), 0.99 from that at 164 cm⁻¹ (44% O, 34% Rb and 22% Al) and 0.81 from that at 81 cm⁻¹ (80% Rb and 13% O). The lowest vibration that adds 0.1 or more is at 49 cm⁻¹ (97% Rb), and adds 0.32. The polar vibrations' mean frequency, weighted by what each adds and taken over inverse squares, is 106 cm⁻¹.", "The lowest optical vibration's kinetic energy is 97% Rb, and the highest one's 52% O and 48% Al.", "The structure's symmetry forbids piezoelectricity.", "The remaining notes are on the crystal's structure and ground state.", "Learned potentials relaxed some other structures of this formula and put them higher, and DFT didn't calculate them, so one may still be lower."]}, "run_times": {"this_property": ["r²SCAN DFPT Γ-point phonons, permittivity and Born charges with their ground state (14 atoms, 32 k-points, further k-points of its own for the field's response): 51 s on 4 vCPUs (AMD EPYC 9R45)."]}}